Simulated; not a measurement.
{"formula": "C7H19Cl2CuN3", "space_group": "P-1", "property": "band gap", "method": {"name": "HSE06, without phonons or spin–orbit coupling", "program": "dft", "known_error": "In our tests on 44 magnetic insulators of 3d metals, HSE06 missed the measured gap, mostly an edge of absorption, by 0.7 eV on average, and was usually too wide."}, "notes": ["Whether the gap is direct is judged in the zone of the magnetic cell, which is twice as large as the crystal's primitive cell and folds its bands.", "Excitations within a partly filled d shell can absorb light far below this gap.", "The remaining notes are on the crystal's structure and ground state.", "r²SCAN binds monovalent Cu in halides too weakly against divalent Cu and the metal, by 0.3 to 0.5 eV for each Cu atom in our tests against measurement. So it makes the real CuCl, CuBr and CuI unstable, and halides with less Cu too stable.", "r²SCAN+rVV10 can choose the wrong magnetic order, or give one to a crystal that really has none."], "values": {"band_gap_eV": 3.38, "gap_type": "indirect, but nearly direct", "least_direct_gap_eV": 3.4, "sizes_of_the_largest_moments_within_atomic_spheres_μB": {"Cu": 0.67}}, "structure": {"cell": {"a": 6.567, "b": 9.222, "c": 9.341, "alpha": 96.27, "beta": 102.92, "gamma": 90.46}, "sites": [["N", "2i", 0.1744, 0.0994, 0.4271], ["N", "2i", 0.211, 0.3354, 0.2376], ["N", "2i", 0.2566, 0.0861, 0.023], ["H", "2i", 0.0082, 0.3643, 0.474], ["H", "2i", 0.0141, 0.0918, 0.4003], ["H", "2i", 0.0445, 0.5265, 0.8109], ["H", "2i", 0.0617, 0.6901, 0.9344], ["H", "2i", 0.1059, 0.6983, 0.7561], ["H", "2i", 0.1076, 0.0915, 0.9598], ["H", "2i", 0.1424, 0.3395, 0.928], ["H", "2i", 0.1755, 0.1903, 0.6438], ["H", "2i", 0.2255, 0.4431, 0.6044], ["H", "2i", 0.2258, 0.0017, 0.4612], ["H", "2i", 0.2581, 0.5291, 0.3825], ["H", "2i", 0.2963, 0.5225, 0.1526], ["H", "2i", 0.2998, -0.018, 0.0008], ["H", "2i", 0.391, 0.4124, 0.9335], ["H", "2i", 0.3954, 0.1539, 0.8569], ["H", "2i", 0.4139, 0.2097, 0.5875], ["H", "2i", 0.4494, 0.3948, 0.4214], ["H", "2i", 0.4528, 0.8111, 0.9596], ["H", "2i", 0.499, 0.399, 0.2036], ["Cu", "2i", 0.2564, 0.1062, 0.2368], ["C", "2i", 0.0136, 0.6436, 0.8191], ["C", "2i", 0.1787, 0.3624, 0.507], ["C", "2i", 0.2439, 0.2139, 0.5518], ["C", "2i", 0.2817, 0.4117, 0.3896], ["C", "2i", 0.3059, 0.341, 0.9876], ["C", "2i", 0.3349, 0.4063, 0.1475], ["C", "2i", 0.3892, 0.1892, 0.9713], ["Cl", "2i", 0.1847, 0.8464, 0.2043], ["Cl", "2i", 0.3537, 0.8694, 0.6685]], "relaxed_in": "r²SCAN+rVV10", "starting_structure": "a measured one from the Crystallography Open Database"}, "ground_state": {"method": "r²SCAN+rVV10", "program": "dft", "energy_above_hull_meV_per_atom": 120, "band_gap_eV": 1.5, "magnetic_order": "antiferromagnetic"}, "notes_on_the_results": {"notes": ["The remaining notes are on the crystal's structure and ground state.", "Its volume ends 5% smaller than in the measured structure from which it began. The calculation leaves out thermal and zero-point expansion."]}, "run_times": {"this_property": ["HSE06 single point with band energies (128 atoms, 6 k-points, bands at 6 k-points, spin-polarised): 3.2 min on 32 vCPUs (Intel Xeon)."]}}